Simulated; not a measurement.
{"formula": "Hf3Co2NiGa3", "space_group": "P-62m", "property": "Bader charges", "method": {"name": "r²SCAN, with Bader's analysis of the density", "program": "our DFT code", "known_error": "In our tests on over 100 crystals, our DFT code's and VASP's mean charges of an element differed by 0.01 e in the median, and by about 0.3 e at most, in perchlorates, where our DFT code's match a calculation with all the electrons."}, "notes": ["A Bader charge is not an oxidation state: in a salt it's usually smaller, and in an alloy it also counts how the atoms share the space.", "Our own script averages the atoms' charges, and gives any maximum of the density on a bond between two like atoms of a non-metal or metalloid to those atoms.", "Electrons between the atoms, as in an electride, count as an atom's unless the density has a maximum there.", "The values leave out spin–orbit coupling.", "The remaining notes are on the crystal's structure and ground state.", "r²SCAN can give a metal moments that are too large, or that the real one lacks, and can choose the wrong order."], "values": {"mean_charges_e": {"Hf": 1.53, "Co": -1.3, "Ni": -0.91, "Ga": -0.36}, "mean_basin_volumes_Å3": {"Hf": 13.6, "Co": 16.5, "Ni": 14.5, "Ga": 15.7}}, "structure": {"cell": {"a": 6.939, "c": 3.248}, "sites": [["Hf", "3f", 0.4014, 0, 0], ["Co", "2d", "1/3", "2/3", 0.5], ["Ni", "1a", 0, 0, 0], ["Ga", "3g", 0.736, 0, 0.5]], "relaxed_in": "r²SCAN", "starting_structure": "a calculated one from the Open Quantum Materials Database"}, "ground_state": {"method": "r²SCAN", "program": "our DFT code", "energy_above_hull_meV_per_atom": 0, "magnetic_order": "antiferromagnetic"}, "run_times": {"this_property": ["Our DFT code, r²SCAN single point with Bader charges (9 atoms, 735 k-points, spin-polarised): 51 s on 16 vCPUs (AMD EPYC)."]}}